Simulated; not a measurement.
{"series": "MoO2I2* → MoOI2* + O*, on the clean faces of conductors", "what_changes": "the face", "about": "These values are gathered from the members' own records, and the series may have further members that aren't given here. A pair of members is compared in the methods that have both. The methods disagree on it if two put it in opposite orders, each by more than any stated margin, and it's otherwise too close to tell if one is within that margin. Signs are counted likewise. A percentage is null where the mean size is within the margin. Agreement between methods doesn't show that they're right.", "quantities": [{"quantity": "the reaction's energy, in eV", "methods_and_checks": ["Plane-wave PAW DFT. rev-vdW-DF2 made the structures and vibrations, from starts that learned potentials proposed, and r²SCAN+rVV10, optB88-vdW and RPBE are single points on those structures. optB88-vdW is close kin to rev-vdW-DF2, so their agreement shows little, and RPBE has no dispersion, so it binds large fragments too weakly. A star marks what is adsorbed. Each fragment is alone in its cell on a clean face, where a film that grows is crowded and rough. Energies are electronic, with no zero-point energy unless they say so. Against 9 binding energies of H, O and small molecules on Ru, Rh and Ir, derived from measurements, the mean absolute error was 0.33 eV (29% of the mean size) in rev-vdW-DF2, 0.49 (43%) in r²SCAN+rVV10, 0.33 (29%) in optB88-vdW and 0.29 (25%) in RPBE. In rev-vdW-DF2, all of them were too strong. RPBE's error is mostly that of NH₃ and two alkanes, which it binds too weakly or not at all. In rev-vdW-DF2, 7 differences between them of over 0.2 eV (0.61 on average) were 25% off, and 100% had the right sign. So rev-vdW-DF2 missed our pass mark (0.2 eV and 25%, with differences under 50% off and 85% right in sign). Trends between faces are barely tested. No measured case had a halogen, a precursor or a large ligand, or was on Mo or a compound. In all 26 whole reactions that were checked against tabulated enthalpies (of metal halides, carbonyls and RuO₄), all four methods put the way from the gaseous precursor to the film too far uphill, by a mean 1.6 to 1.9 eV a molecule (47% to 57% of the mean size). Their spread doesn't show this error, and how it's shared among the steps is unknown."], "members": [{"member": "Mo(110)", "rev-vdW-DF2": -0.27, "r²SCAN+rVV10": -0.24, "optB88-vdW": -0.32, "RPBE": -0.33}, {"member": "Mo(111)", "note": "MoO2I2* is 0.21 eV higher in rev-vdW-DF2 in the lowest pose found with no bond past the usual limit. MoOI2* is 0.10 eV higher in rev-vdW-DF2 in the lowest pose found with no bond past the usual limit.", "rev-vdW-DF2": 0.14, "r²SCAN+rVV10": 0.14, "optB88-vdW": 0.2, "RPBE": 0.33}, {"member": "Mo(321)", "note": "MoOI2* is 0.18 eV higher in rev-vdW-DF2 in the lowest pose found with no bond past the usual limit.", "rev-vdW-DF2": -0.68, "r²SCAN+rVV10": -0.75, "optB88-vdW": -0.67, "RPBE": -0.84}, {"member": "Mo₃Si(110)", "rev-vdW-DF2": 0.04, "r²SCAN+rVV10": 0.11, "optB88-vdW": 0.05, "RPBE": -0.04}, {"member": "Mo₅Si₃(110)", "rev-vdW-DF2": -1.1, "r²SCAN+rVV10": -1.23, "optB88-vdW": -1.03, "RPBE": -0.91}, {"member": "hexagonal MoSi₂(10-11)", "rev-vdW-DF2": -0.58, "r²SCAN+rVV10": -0.51, "optB88-vdW": -0.63, "RPBE": -0.64}, {"member": "tetragonal MoSi₂(110)", "rev-vdW-DF2": -0.31, "r²SCAN+rVV10": -0.51, "optB88-vdW": -0.37, "RPBE": -0.19}, {"member": "tetragonal MoSi₂(112)", "note": "MoO2I2* moves an atom of the slab by 0.82 Å, so it doesn't simply lie on the face as that was cut.", "rev-vdW-DF2": -0.68, "r²SCAN+rVV10": -0.74, "optB88-vdW": -0.66, "RPBE": -0.73}], "agreement": {"margin": 0.05, "all methods but RPBE": {"on_each_member's_sign": {"agree": 7, "disagree": 0, "too_close_to_tell": 1}, "on_each_pair's_order": {"agree": 22, "disagree": 0, "too_close_to_tell": 6}}, "all methods": {"on_each_member's_sign": {"agree": 7, "disagree": 0, "too_close_to_tell": 1}, "on_each_pair's_order": {"agree": 22, "disagree": 1, "too_close_to_tell": 5}}, "r²SCAN+rVV10 against rev-vdW-DF2": {"on_each_member's_sign": {"agree": 7, "disagree": 0, "too_close_to_tell": 1}, "on_each_pair's_order": {"agree": 24, "disagree": 0, "too_close_to_tell": 4}, "mean_difference": -0.0362, "mean_absolute_difference_as_percent_of_the_mean_size": 16.6, "mean_absolute_difference_in_changes_between_members_as_percent_of_their_mean_size": 23.6}, "optB88-vdW against rev-vdW-DF2": {"on_each_member's_sign": {"agree": 7, "disagree": 0, "too_close_to_tell": 1}, "on_each_pair's_order": {"agree": 24, "disagree": 0, "too_close_to_tell": 4}, "mean_difference": 0.00125, "mean_absolute_difference_as_percent_of_the_mean_size": 8.7, "mean_absolute_difference_in_changes_between_members_as_percent_of_their_mean_size": 12.1}, "RPBE against rev-vdW-DF2": {"on_each_member's_sign": {"agree": 7, "disagree": 0, "too_close_to_tell": 1}, "on_each_pair's_order": {"agree": 26, "disagree": 0, "too_close_to_tell": 2}, "mean_difference": 0.0113, "mean_absolute_difference_as_percent_of_the_mean_size": 23.9, "mean_absolute_difference_in_changes_between_members_as_percent_of_their_mean_size": 31.6}}}, {"quantity": "the barrier, as the rise from the reactants to the highest of them, the top and the products, in eV", "methods_and_checks": ["Plane-wave PAW DFT. rev-vdW-DF2 made the structures and vibrations, from starts that learned potentials proposed, and r²SCAN+rVV10, optB88-vdW and RPBE are single points on those structures. optB88-vdW is close kin to rev-vdW-DF2, so their agreement shows little, and RPBE has no dispersion, so it binds large fragments too weakly. A star marks what is adsorbed. Each fragment is alone in its cell on a clean face, where a film that grows is crowded and rough. Energies are electronic, with no zero-point energy unless they say so. Against 15 barriers of small molecules on Ru, Rh, Ir and NiAl, derived from measurements (three are those of functionals that match molecular beams, one of them RPBE), the mean absolute error was 0.41 eV (46% of the mean size) in rev-vdW-DF2, 0.50 (55%) in r²SCAN+rVV10, 0.35 (39%) in optB88-vdW and 0.16 (18%) in RPBE. On average rev-vdW-DF2 put the 7 from the gas 0.56 eV (77%) too low, the 5 splittings on the surface 0.29 eV (31%) too low and the 3 recombinations 0.28 eV (22%) too high. In rev-vdW-DF2, 29 differences between them of over 0.2 eV (0.87 on average) were 58% off, and 86% had the right sign. So rev-vdW-DF2 missed our pass mark (0.2 eV and 25%, with differences under 50% off and 85% right in sign). RPBE met it. Trends between faces are barely tested. No measured case had a halogen, a precursor or a large ligand, or was on Mo or a silicide. In all 26 whole reactions that were checked against tabulated enthalpies (of metal halides, carbonyls and RuO₄), all four methods put the way from the gaseous precursor to the film too far uphill, by a mean 1.6 to 1.9 eV a molecule (47% to 57% of the mean size). Their spread doesn't show this error, and how it's shared among the steps is unknown."], "members": [{"member": "Mo(110)", "note": "On PET-MAD the molecule broke as it landed in 109 of 112 tries, so it probably also has a faster way to split than this one.", "rev-vdW-DF2": 0.42, "r²SCAN+rVV10": 0.45, "optB88-vdW": 0.4, "RPBE": 0.38}, {"member": "Mo(111)", "note": "MoO2I2* is 0.21 eV higher in rev-vdW-DF2 in the lowest pose found with no bond past the usual limit. MoOI2* is 0.10 eV higher in rev-vdW-DF2 in the lowest pose found with no bond past the usual limit. The minimum just after the top lies 0.24 eV below the products apart, so the way back from there is that much higher. On PET-MAD the molecule broke as it landed in 108 of 112 tries, so it probably also has a faster way to split than this one.", "rev-vdW-DF2": 0.62, "r²SCAN+rVV10": 0.7, "optB88-vdW": 0.64, "RPBE": 0.5}, {"member": "Mo(321)", "note": "Further bonds part past its top. MoOI2* is 0.18 eV higher in rev-vdW-DF2 in the lowest pose found with no bond past the usual limit. On PET-MAD the molecule broke as it landed in 84 of 112 tries, so it probably also has a faster way to split than this one.", "rev-vdW-DF2": 0.19, "r²SCAN+rVV10": 0.18, "RPBE": 0.09}, {"member": "Mo₃Si(110)", "note": "On PET-MAD the molecule broke as it landed in 32 of 112 tries, so it probably also has a faster way to split than this one.", "rev-vdW-DF2": 0.73, "r²SCAN+rVV10": 0.79, "optB88-vdW": 0.72, "RPBE": 0.67}, {"member": "Mo₅Si₃(110)", "note": "On PET-MAD the molecule broke as it landed in 66 of 112 tries, so it probably also has a faster way to split than this one.", "rev-vdW-DF2": 0.31, "r²SCAN+rVV10": 0.28, "optB88-vdW": 0.38, "RPBE": 0.48}, {"member": "hexagonal MoSi₂(10-11)", "note": "On PET-MAD the molecule broke as it landed in 28 of 112 tries, so it probably also has a faster way to split than this one.", "rev-vdW-DF2": 0.69, "r²SCAN+rVV10": 0.78, "optB88-vdW": 0.64, "RPBE": 0.59}, {"member": "tetragonal MoSi₂(110)", "note": "On the lowest proposed path DFT found no saddle, and its start relaxed straight to the products. On PET-MAD the molecule broke as it landed in 47 of 112 tries, so it probably also has a faster way to split than this one.", "r²SCAN+rVV10": 0.0, "optB88-vdW": 0.13, "RPBE": 0.1}, {"member": "tetragonal MoSi₂(112)", "note": "MoO2I2* moves an atom of the slab by 0.82 Å, so it doesn't simply lie on the face as that was cut. The top moves an atom of the slab by 0.81 Å, so it doesn't simply lie on the face as that was cut.", "rev-vdW-DF2": 0.23, "r²SCAN+rVV10": 0.34, "optB88-vdW": 0.12, "RPBE": 0.21}]}]}